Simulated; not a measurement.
{"formula": "Ni12GaSi3", "space_group": "P4/mmm", "property": "magnetic moments under pressure", "method": {"name": "r²SCAN, from cells of slightly less and more volume with the shape and atoms relaxed, at 0 K", "program": "dft", "known_error": "In our tests of r²SCAN on three strongly magnetic metals, the net moment's fall with pressure was within 12% of the measured one in two of them, but three times too small in YFe₂, and in 29 crystals whose d ln m/d ln V was 1 or more, another meta-GGA found no magnetic order in half, and typically differed by a factor of two in the rest."}, "caution": "The crystal's structure or ground state is in some doubt; see the notes after the results.", "structure": {"cell": {"a": 3.483, "c": 13.933}, "sites": [["Ni", "1a", 0, 0, 0], ["Ni", "1b", 0, 0, 0.5], ["Ni", "2g", 0, 0, 0.2535], ["Ni", "4i", 0, 0.5, 0.1302], ["Ni", "4i", 0, 0.5, 0.3763], ["Ga", "1c", 0.5, 0.5, 0], ["Si", "1d", 0.5, 0.5, 0.5], ["Si", "2h", 0.5, 0.5, 0.2508]], "relaxed_in": "r²SCAN", "starting_structure": "a calculated one from the Alexandria database"}, "values": {"log_moment_slope_with_log_volume": 1.36, "hydrostatic_bulk_modulus_GPa": 230}, "ground_state": {"method": "r²SCAN", "program": "dft", "energy_above_hull_meV_per_atom": 0, "magnetic_order": "ferromagnetic", "kind_of_order_is_decided_in_this_method": false}, "notes_on_the_results": {"notes": ["With 2% less and more volume (steps of 0.02 in ln V), and the shape and atoms relaxed, in the same magnetic order, the pressure changes by +4.81 and −4.37 GPa, which is a bulk modulus of 230 GPa. Each 1% of volume changes a by 0.33% and c by 0.33%.", "The integral of the spin density's size, which is 0.16 μB per atom, changes by −2.66% when squeezed and by +2.78% when stretched, so d ln m/d ln V is 1.36. The net moment changes by −0.031 and +0.033 μB per formula unit.", "The remaining notes are on the crystal's structure and ground state.", "The magnetic order is undecided, since the lowest states are too close to rank with confidence. DFT often gives a metal weak moments that the real one lacks, so this one's may not be real."]}, "run_times": {"this_property": ["r²SCAN relaxation in a fixed cell, 7 runs (16 atoms, 512 k-points, spin-polarised): from 15 s (1 step) to 1.8 min (3 steps) on 16 vCPUs, summing to 3.9 min."]}}